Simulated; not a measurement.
{"formula": "LaSbO4", "space_group": "P2_1/c", "property": "band gap under pressure", "method": {"name": "r²SCAN, from cells of slightly less and more volume with the shape and atoms relaxed, at 0 K", "program": "dft", "known_error": "In our tests of r²SCAN on nine mostly stiff crystals without moments, the gap's dE/d ln V was on average 1.0 eV from the measured one and its dE/dP 7 meV per GPa, though a soft crystal's error per GPa can be many times that."}, "notes": ["The slopes leave out spin–orbit coupling, which can change them.", "The remaining notes are on the crystal's structure and ground state.", "A crystal with this formula and space group has been made, but this one began from another, predicted structure, and needn't have the same arrangement of atoms.", "The gap in r²SCAN is typically 20 to 30% too narrow, by our tests."], "caution": "Some of these results are doubtful; see the notes after them.", "structure": {"cell": {"a": 7.731, "b": 5.602, "c": 7.785, "beta": 101.72}, "sites": [["La", "4e", 0.1556, 0.2299, 0.404], ["Sb", "4e", 0.3352, 0.7342, 0.2016], ["O", "4e", 0.122, 0.5266, 0.1728], ["O", "4e", 0.1701, 0.5038, 0.6363], ["O", "4e", 0.3319, 0.6567, 0.9488], ["O", "4e", 0.4444, 0.083, 0.7882]], "relaxed_in": "r²SCAN", "starting_structure": "a calculated one from the Alexandria database"}, "values": {"gap_slope_with_pressure_meV_per_GPa": 38.8, "gap_slope_with_log_volume_eV": -5.62, "least_direct_gap_slope_with_log_volume_eV": null, "hydrostatic_bulk_modulus_GPa": 145}, "ground_state": {"method": "r²SCAN", "program": "dft", "energy_above_hull_meV_per_atom": 0, "band_gap_eV": 3.04, "band_gap_with_spin_orbit_eV": 3.04, "magnetic_order": "none"}, "notes_on_the_results": {"notes": ["With 2% less and more volume (steps of 0.02 in ln V), and the shape and atoms relaxed, the pressure changes by +3.02 and −2.77 GPa, which is a bulk modulus of 145 GPa. Each 1% of volume changes a by 0.52%, b by 0.22% and c by 0.25%, and the angles too.", "The r²SCAN gap changes by +114 meV when squeezed and by −111 meV when stretched, so dE/d ln V is −5.62 eV and dE/dP is 38.8 meV per GPa.", "The least direct gap changes by +109 meV when squeezed and by −133 meV when stretched. Those make no single slope. The squeezed side alone gives a dE/d ln V of −5.47 eV and the stretched side −6.64, and neither counts as a result."]}, "run_times": {"this_property": ["r²SCAN relaxation in a fixed cell, 7 runs (24 atoms, 120 k-points): from 17 s (3 steps) to 38 s (5 steps) on 16 vCPUs, summing to 3.0 min.", "r²SCAN single point with band energies, 3 runs (24 atoms, 32 k-points, bands at 58 k-points): 9 to 23 s each on 16 vCPUs, summing to 53 s.", "Together these used 63 vCPU-minutes."]}}